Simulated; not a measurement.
{"formula": "Ca3Ta2O8", "space_group": "C2/c", "property": "electric field gradients and quadrupole couplings", "method": {"name": "r²SCAN", "program": "dft", "known_error": "In our tests on 74 crystals, 83 quadrupole couplings of various elements lay typically 10% from the measured ones, and within 25% four times in five, though small ones can be far off."}, "notes": ["The gradients are for atoms at rest. Vzz is the tensor's principal value of largest size. A coupling is the size of eQVzz/h, for the isotope's tabulated quadrupole moment Q (Stone, IAEA, INDC(NDS)-0833, 2021). A site's number counts its element's sites in the structure's order.", "Spin–orbit coupling is left out, which can move the gradients at and beside Ta. In our tests it moved some heavy elements' by next to nothing, and Bi's in Bi₂Se₃ by over half.", "The remaining notes are on the crystal's structure and ground state.", "In a wide-gap oxide of Ti, V, Nb, Ta, Mo or W, the gap in r²SCAN is typically 0 to 15% below the measured edge of absorption, by our tests."], "caution": "Some of these results are doubtful; see the notes after them.", "structure": {"cell": {"a": 9.974, "b": 8.774, "c": 9.088, "beta": 113.41}, "sites": [["Ca", "4e", 0, 0.2223, 0.25], ["Ca", "8f", 0.1695, 0.0663, 0.0018], ["Ta", "8f", 0.0764, 0.3576, 0.6214], ["O", "8f", 0.023, 0.4199, 0.1122], ["O", "8f", 0.0602, 0.1583, 0.5293], ["O", "8f", 0.1228, 0.3117, 0.8566], ["O", "8f", 0.2227, 0.0955, 0.3169]], "relaxed_in": "r²SCAN", "starting_structure": "a calculated one from the Alexandria database"}, "values": {"sites": {"Ca1": {"Vzz_1e21_V_per_m2": 1.85, "asymmetry": 0.97, "isotope": "43Ca", "quadrupole_coupling_size_MHz": 1.82, "highest_NQR_line_MHz": 0.352}, "Ca2": {"Vzz_1e21_V_per_m2": -4.32, "asymmetry": 0.76, "isotope": "43Ca", "quadrupole_coupling_size_MHz": 4.26, "highest_NQR_line_MHz": 0.857}, "Ta": {"Vzz_1e21_V_per_m2": -17.3, "asymmetry": 0.74, "isotope": "181Ta", "quadrupole_coupling_size_MHz": 1328, "highest_NQR_line_MHz": 268}, "O1": {"Vzz_1e21_V_per_m2": -2.26, "asymmetry": 0.19, "Vzz_axis": "at 49° to its shortest bond (to Ta)", "isotope": "17O", "quadrupole_coupling_size_MHz": 1.4, "highest_NQR_line_MHz": 0.416}, "O2": {"Vzz_1e21_V_per_m2": 0.95, "asymmetry": 0.9, "Vzz_axis": "at 49° to its shortest bond (to Ta)", "isotope": "17O", "quadrupole_coupling_size_MHz": 0.59, "highest_NQR_line_MHz": 0.159}, "O3": {"Vzz_1e21_V_per_m2": -2.96, "asymmetry": 0.15, "Vzz_axis": "towards a neighbouring Ca", "isotope": "17O", "quadrupole_coupling_size_MHz": 1.83, "highest_NQR_line_MHz": 0.548}, "O4": {"Vzz_1e21_V_per_m2": 1.34, "asymmetry": 0.52, "Vzz_axis": "at 71° to its shortest bond (to Ta)", "isotope": "17O", "quadrupole_coupling_size_MHz": 0.829, "highest_NQR_line_MHz": 0.238}}}, "ground_state": {"method": "r²SCAN", "program": "dft", "energy_above_hull_meV_per_atom": 58, "magnetic_order": "none"}, "notes_on_the_results": {"notes": ["By Löwdin's projections, O1's p orbital along the axis of Vzz holds 1.67 electrons, and the two across it 1.66 each on average; O3's p orbital along the axis of Vzz holds 1.71 electrons, and the two across it 1.66 each on average; O4's p orbital along the axis of Vzz holds 1.65 electrons, and the two across it 1.67 each on average. These counts move charge from anions to cations, so they compare only between sites with like neighbours, and to about 0.03 electron. In our tests an imbalance of under 0.2 electron followed the gradient poorly.", "Where the asymmetry is near 1, Vzz's sign and axis say little.", "The remaining notes are on the crystal's structure and ground state.", "Another structure of this formula, one from the Materials Project in space group I4_1/a, lies 33 meV per atom below the crystal."]}, "run_times": {"this_property": ["r²SCAN single point with electric field gradients (26 atoms, 128 k-points): 10 s on 16 vCPUs (AMD EPYC).", "r²SCAN single point (26 atoms, 128 k-points): 16 s on 16 vCPUs (AMD EPYC).", "Together these used 6.9 vCPU-minutes."]}}